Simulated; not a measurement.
{"formula": "As2S5", "space_group": "Fdd2", "property": "electric field gradients and quadrupole couplings", "method": {"name": "r²SCAN+rVV10", "program": "dft", "known_error": "In our tests on 74 crystals, 83 quadrupole couplings of various elements lay typically 10% from the measured ones, and within 25% four times in five, though small ones can be far off."}, "notes": ["The gradients are for atoms at rest. Vzz is the tensor's principal value of largest size. A coupling is the size of eQVzz/h, for the isotope's tabulated quadrupole moment Q (Stone, IAEA, INDC(NDS)-0833, 2021). A site's number counts its element's sites in the structure's order.", "The remaining notes are on the crystal's structure and ground state.", "The gap in r²SCAN+rVV10 is typically 20 to 30% too narrow, by our tests."], "caution": "Some of these results are doubtful; see the notes after them.", "values": {"sites": {"As": {"Vzz_1e21_V_per_m2": -18.2, "asymmetry": 0.16, "Vzz_axis": "at 58° to its shortest bond (to S)", "isotope": "75As", "quadrupole_coupling_size_MHz": 137, "highest_NQR_line_MHz": 68.6}, "S1": {"Vzz_1e21_V_per_m2": -19.5, "asymmetry": 0.43, "isotope": "33S", "quadrupole_coupling_size_MHz": 32.8, "highest_NQR_line_MHz": 16.9}, "S2": {"Vzz_1e21_V_per_m2": -22.2, "asymmetry": 0.77, "isotope": "33S", "quadrupole_coupling_size_MHz": 37.2, "highest_NQR_line_MHz": 20.4}, "S3": {"Vzz_1e21_V_per_m2": -21.4, "asymmetry": 0.95, "isotope": "33S", "quadrupole_coupling_size_MHz": 35.9, "highest_NQR_line_MHz": 20.5}}}, "structure": {"cell": {"a": 10.821, "b": 22.809, "c": 6.246}, "sites": [["As", "16b", 0.0808, 0.0623, 0], ["S", "8a", 0, 0, 0.2463], ["S", "16b", 0.0248, 0.1499, 0.1474], ["S", "16b", 0.0818, 0.4423, 0.2498]], "relaxed_in": "r²SCAN+rVV10", "starting_structure": "a calculated one from the Open Quantum Materials Database"}, "ground_state": {"method": "r²SCAN+rVV10", "program": "dft", "energy_above_hull_meV_per_atom": 65, "magnetic_order": "none"}, "notes_on_the_results": {"notes": ["By Löwdin's projections, As's p orbital along the axis of Vzz holds 1.12 electrons, and the two across it 0.80 each on average. These counts move charge from anions to cations, so they compare only between sites with like neighbours, and to about 0.03 electron. They can explain a change of tens of percent in a gradient, but no smaller one.", "Where the asymmetry is near 1, Vzz's sign and axis say little."]}, "run_times": {"this_property": ["r²SCAN+rVV10 single point with electric field gradients (14 atoms, 96 k-points): 40 s on 4 vCPUs (AMD EPYC).", "r²SCAN+rVV10 single point (14 atoms, 96 k-points): 60 s on 4 vCPUs (AMD EPYC).", "Together these used 6.7 vCPU-minutes."]}}